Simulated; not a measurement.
{"formula": "GaSBr", "space_group": "Pca2_1", "property": "relaxed structure and formation energy", "method": {"name": "r²SCAN+rVV10", "program": "dft", "known_error": "On layered crystals in our tests, it missed measured formation enthalpies by 0.08 eV per atom and volumes by 1.9% on average. Its competing phases and elements may have used any of our builds. Put on one zero, their energies agreed within 0.13 meV per atom in nine of ten, but about one magnetic run in fifty ended in another state."}, "notes": ["The hull is built from a list of measured and predicted phases of these elements, in the same method. Most of those were relaxed by a learned potential and then loosely by DFT, which in a few left the potential's cell as it was.", "The gap in r²SCAN+rVV10 is typically 20 to 30% too narrow, by our tests."], "caution": "Some of these results are doubtful; see the notes after them.", "values": {"formation_energy_eV_per_atom": -0.883, "energy_above_hull_meV_per_atom": 0, "cohesive_energy_eV_per_atom": 3.41, "band_gap_eV": 3.17, "gap_is_direct": true, "least_direct_gap_eV": 3.17, "density_g_per_cm3": 3.87, "volume_Å3_per_atom": 26.01, "magnetic_order": "none", "dimensions_of_bonding": 2, "is_polar": true, "nearest_neighbours_Å": {"Ga–Br": 2.28, "Ga–S": 2.3}, "neighbours": {"Ga": "1 Br at 2.28 Å and 3 S (1 at 2.30, 1 at 2.31 and 1 at 2.32 Å) [GaBrS₃ tetrahedron, angles 106 to 116°]", "S": "3 Ga (1 at 2.30, 1 at 2.31 and 1 at 2.32 Å)", "Br": "1 Ga at 2.28 Å"}, "shortest_distances_of_other_pairs_Å": {"Ga–Ga": 3.7}, "lowest_mixture_of_other_formulas": [{"formula": "Ga2S3", "space_group": "Cc", "share_of_atoms": 0.556, "formation_energy_eV_per_atom": -0.816, "structure_is_from": "the Materials Project"}, {"formula": "GaBr3", "space_group": "P2_1/c", "share_of_atoms": 0.444, "formation_energy_eV_per_atom": -0.912, "structure_is_from": "the Materials Project"}], "energy_above_that_mixture_meV_per_atom": -24}, "structure": {"cell": {"a": 6.395, "b": 8.06, "c": 6.055}, "sites": [["Ga", "4a", 0.0835, 0.1201, 0], ["S", "4a", 0.0728, 0.1215, 0.3828], ["Br", "4a", 0.06, 0.6388, 0.3763]], "relaxed_in": "r²SCAN+rVV10", "before_relaxation": {"source": "a calculated one, made by putting other elements into a structure from the Materials Project or the Crystallography Open Database and relaxing it with the learned potential PET-OMat", "space_group": "Pca2_1", "cell": {"a": 6.578, "b": 9.693, "c": 6.17}, "sites": [["Ga", "4a", 0.0858, 0.1025, 0], ["S", "4a", 0.0759, 0.0975, 0.3809], ["Br", "4a", 0.0403, 0.6874, 0.3905]]}}, "notes_on_the_results": {"notes": ["DFT reaches this structure both by itself and after a learned potential has taken the relaxation's first steps. No distortion of lower symmetry was looked for, except any that an order of spins or orbitals brings, so the crystal may be unstable against one.", "The crystal's relaxation moved far from the starting structure.", "Through its 3 S and 1 Br, Ga shares corners with 6 Ga (Ga–S–Ga 106 to 108°).", "The strongest bonds, judged by their lengths, form layers, and the shortest contact between those is Br–Br at 3.84 Å.", "The formation energy is relative to α-Ga, orthorhombic S₈ and solid Br₂.", "Another structure of this formula, one from OQMD in space group P2_1/c, lies 4 meV per atom above the crystal, which counts as a tie, and its volume is about 2% smaller.", "No moments survive from a start with parallel spins.", "The band gap is direct, at Γ."]}, "run_times": {"relaxation_and_ground_state": ["The learned potential PET-MAD, first guess at the structure, which DFT may not use (12 atoms): 15 s on 4 vCPUs (AMD EPYC).", "r²SCAN+rVV10 single point, 2 runs (12 atoms, spin-polarised): 12 s (24 k-points) and 24 s (36 k-points) on 4 vCPUs.", "r²SCAN+rVV10 relaxation, 3 runs (12 atoms): from 24 s (36 k-points, 8 steps) to 29 s (120 k-points, 2 steps) on 4 vCPUs, summing to 80 s.", "r²SCAN+rVV10 relaxation (12 atoms, 24 k-points, 6 steps): 9 s on 16 vCPUs (AMD EPYC).", "r²SCAN+rVV10 single point with band energies (12 atoms, 36 k-points, bands at 55 k-points): 10 s on 16 vCPUs (Intel Xeon).", "r²SCAN+rVV10 single point with band energies (12 atoms, 36 k-points, bands at 11 k-points): 26 s on 4 vCPUs (AMD EPYC 7R32).", "Together these used 16 vCPU-minutes."]}}